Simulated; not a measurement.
{"formula": "Sr2NiPd2", "space_group": "Immm", "property": "orbital make-up of the electronic states", "method": {"name": "r²SCAN, with Löwdin's projections of the states", "program": "our DFT code", "known_error": "In our tests on 61 crystals, our DFT code and VASP agreed within 0.05 eV on a centre and 1 point on a share nine times in ten, but another choice of orbitals often changes a share by 10 to 60% of itself, and typically moves a centre by 0.1 eV, or by 0.3 for an early metal's d and 0.7 for a metal's p."}, "notes": ["Our DFT code projects the states on free atoms' orbitals, made orthogonal by Löwdin's method, and our own script averages over energy, so counts and shares are approximate.", "A shell's centre is the mean energy of the middle 80% of its filled states, over all its element's atoms, and its marks are the means around their 10% and 90% points. Its count includes its share of the bonds, so a formally empty shell has one too.", "Energies are from the Fermi level, and states are counted down to −12 eV. A shell may have gaps between its marks, so its centre is a mean and needn't be a level. Weight in a distant band can pull a mark far out, and the centre too.", "Densities of states are of both spins, and are converged to about 5%, except beside narrow peaks and in dips. Those at the Fermi level are averaged over about 0.1 eV, so beside a steep edge they take in its tail.", "The rest of the states lies in shells that aren't named, such as most elements' outer s, or in no orbital, as between the atoms. Most metals' empty p shells aren't projected on, so their neighbours' counts and shares take in part of that weight.", "The empty d shell of Sr is projected on for the shares, and not for the counts.", "The d shell of Sr is wide enough to take in part of the neighbours' states, so its weight at the Fermi level can be too high."], "caution": "The crystal's structure or ground state is in some doubt; see the notes after the results.", "structure": {"cell": {"a": 4.361, "b": 5.606, "c": 9.204}, "sites": [["Sr", "4i", 0, 0, 0.3048], ["Ni", "2b", 0, 0.5, 0.5], ["Pd", "4g", 0, 0.2437, 0]], "relaxed_in": "r²SCAN", "starting_structure": "a calculated one from the Alexandria database"}, "values": {"filled_shells": {"Ni 3d": {"electrons_per_atom": 9.0, "centre_eV": -1.09, "lower_mark_eV": -2.7, "upper_mark_eV": -0.5}, "Pd 4d": {"electrons_per_atom": 9.6, "centre_eV": -2.96, "lower_mark_eV": -3.9, "upper_mark_eV": -1.6}}, "states_at_the_fermi_level_per_eV_per_atom": 0.43, "mean_states_per_eV_per_atom_in_ranges_from_the_fermi_level": {"−1.5 to 0 eV": 1.38, "−0.3 to 0 eV": 0.53, "0 to 0.3 eV": 0.47, "0 to 1.5 eV": 0.52}, "shares_at_the_fermi_level_percent": {"Ni 3d": 38, "Sr 4d": 22, "Pd 4d": 15, "the rest": 25}, "states_at_the_fermi_level_per_eV_per_atom_of_its_element": {"Sr 4d": 0.24, "Ni 3d": 0.82, "Pd 4d": 0.16}}, "ground_state": {"method": "r²SCAN", "program": "our DFT code", "energy_above_hull_meV_per_atom": 87, "magnetic_order": "antiferromagnetic", "kind_of_order_is_decided_in_this_method": false}, "notes_on_the_results": {"notes": ["Within 1.5 eV of the Fermi level the density of states, per eV and atom and averaged over about 0.1 eV, is highest (2.59) at −0.90 eV. It stays above half of that from −1.33 to −0.53 eV. Within 1.5 eV of the Fermi level it is lowest (0.43) at +0.55 eV.", "The remaining notes are on the crystal's structure and ground state.", "The magnetic order is undecided, since the lowest states are too close to rank with confidence. Only some starts reach its moments, and DFT often gives such a metal moments that the real one lacks, so this one's may not be real."]}, "run_times": {"this_property": ["Our DFT code, r²SCAN single point with density of states, 6 runs (10 atoms, 17×17×17 k-mesh for the density of states, spin-polarised): from 6.3 min (9×9×9 k-mesh) to 15 min (14×14×14 k-mesh) on 16 vCPUs, summing to 56 min.", "Of these, the runs added for the analysis of the shells (methods run: r²SCAN) used 7.4 vCPU-hours.", "Of these, the runs added for the analysis of the Fermi level (methods run: r²SCAN) used 7.4 vCPU-hours.", "A calculation may also rest on runs that weren't added for it."]}}